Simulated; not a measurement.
{"series": "Permittivity and gap: a (100) superlattice of anatase TiO₂ and another oxide, with 2 and 2 planes of cations in turn, stress-free", "what_changes": "that oxide", "about": "These values are gathered from the members' own records, and the series may have further members that aren't given here. A pair of members is compared in the methods that have both. The methods disagree on it if two put it in opposite orders, each by more than any stated margin, and it's otherwise too close to tell if one is within that margin. Signs are counted likewise. A percentage is null where the mean size is within the margin. Agreement between methods doesn't show that they're right.", "quantities": [{"quantity": "1000 over the static permittivity normal to the layers", "methods_and_checks": ["DFT in VASP at 0 K, in small ordered cells, from structures that the learned potential PET-MAD proposed. Each functional has its own relaxations. A ferroelectric cell's permittivity is that of one frozen domain. So a dopant or strain that makes it more polar can lower it here, and yet raise it at room temperature, by bringing the Curie point nearer. No such permittivity has a check against measurements. Of the checks against measurements that bear on such cells, r²SCAN+rVV10 passed 1 and missed 2, as the members' records say. None was of a superlattice."], "members": [{"member": "GeO₂", "r²SCAN+rVV10": 49.0, "PBEsol": 45.5, "LDA": 49.9}, {"member": "HfO₂", "note": "Its own record lists a doubt.", "r²SCAN+rVV10": 41.6, "PBEsol": 40.4, "LDA": 42.1}, {"member": "SiO₂", "r²SCAN+rVV10": 85.5, "PBEsol": 82.2, "LDA": 85.3}, {"member": "SnO₂", "r²SCAN+rVV10": 56.3, "PBEsol": 52.9, "LDA": 56.8}, {"member": "ZrO₂", "note": "Its own record lists a doubt.", "r²SCAN+rVV10": 36.6, "PBEsol": 36.0, "LDA": 38.8}], "agreement": {"margin": 0.7, "all methods": {"on_each_member's_sign": {"agree": 5, "disagree": 0}, "on_each_pair's_order": {"agree": 10, "disagree": 0}}, "PBEsol against r²SCAN+rVV10": {"on_each_member's_sign": {"agree": 5, "disagree": 0}, "on_each_pair's_order": {"agree": 10, "disagree": 0}, "mean_difference": -2.4, "mean_absolute_difference_as_percent_of_the_mean_size": 4.5, "mean_absolute_difference_in_changes_between_members_as_percent_of_their_mean_size": 7.1}, "LDA against r²SCAN+rVV10": {"on_each_member's_sign": {"agree": 5, "disagree": 0}, "on_each_pair's_order": {"agree": 10, "disagree": 0}, "mean_difference": 0.78, "mean_absolute_difference_as_percent_of_the_mean_size": 1.6, "mean_absolute_difference_in_changes_between_members_as_percent_of_their_mean_size": 4.6}}}, {"quantity": "1000 over the mean static permittivity", "methods_and_checks": ["DFT in VASP at 0 K, in small ordered cells, from structures that the learned potential PET-MAD proposed. Each functional has its own relaxations. A ferroelectric cell's permittivity is that of one frozen domain. So a dopant or strain that makes it more polar can lower it here, and yet raise it at room temperature, by bringing the Curie point nearer. No such permittivity has a check against measurements. Of the checks against measurements that bear on such cells, r²SCAN+rVV10 passed 1 and missed 2, as the members' records say. None was of a superlattice."], "members": [{"member": "GeO₂", "r²SCAN+rVV10": 45.4, "PBEsol": 42.6, "LDA": 46.9}, {"member": "HfO₂", "note": "Its own record lists a doubt.", "r²SCAN+rVV10": 21.0, "PBEsol": 26.8, "LDA": 23.9}, {"member": "SiO₂", "r²SCAN+rVV10": 60.2, "PBEsol": 60.1, "LDA": 63.1}, {"member": "SnO₂", "r²SCAN+rVV10": 33.5, "PBEsol": 28.0, "LDA": 36.9}, {"member": "ZrO₂", "note": "Its own record lists a doubt.", "r²SCAN+rVV10": 27.3, "PBEsol": 31.0, "LDA": 24.7}], "agreement": {"margin": 0.6, "all methods": {"on_each_member's_sign": {"agree": 5, "disagree": 0}, "on_each_pair's_order": {"agree": 9, "disagree": 1}}, "PBEsol against r²SCAN+rVV10": {"on_each_member's_sign": {"agree": 5, "disagree": 0}, "on_each_pair's_order": {"agree": 9, "disagree": 1}, "mean_difference": 0.22, "mean_absolute_difference_as_percent_of_the_mean_size": 9.6, "mean_absolute_difference_in_changes_between_members_as_percent_of_their_mean_size": 30.2}, "LDA against r²SCAN+rVV10": {"on_each_member's_sign": {"agree": 5, "disagree": 0}, "on_each_pair's_order": {"agree": 10, "disagree": 0}, "mean_difference": 1.62, "mean_absolute_difference_as_percent_of_the_mean_size": 7.1, "mean_absolute_difference_in_changes_between_members_as_percent_of_their_mean_size": 13.9}}}, {"quantity": "the permittivity between fields of ±1 MV/cm normal to the layers", "methods_and_checks": ["DFT in VASP at 0 K, in small ordered cells, from structures that the learned potential PET-MAD proposed. Each functional has its own relaxations. Of the checks against measurements that bear on such cells, r²SCAN+rVV10 passed none and missed 1, as the members' records say. None was of a superlattice."], "members": [{"member": "GeO₂", "r²SCAN+rVV10": 20.3, "PBEsol": 22.0, "LDA": 20.1}, {"member": "HfO₂", "note": "Its own record lists a doubt.", "r²SCAN+rVV10": 24.0, "PBEsol": 24.8, "LDA": 23.7}, {"member": "SiO₂", "r²SCAN+rVV10": 11.8, "PBEsol": 12.2, "LDA": 11.7}, {"member": "SnO₂", "r²SCAN+rVV10": 17.7, "PBEsol": 18.9, "LDA": 17.5}, {"member": "ZrO₂", "note": "Its own record lists a doubt.", "r²SCAN+rVV10": 27.3, "PBEsol": 27.8, "LDA": 25.8}], "agreement": {"margin": 0.8, "all methods": {"on_each_member's_sign": {"agree": 5, "disagree": 0}, "on_each_pair's_order": {"agree": 10, "disagree": 0}}, "PBEsol against r²SCAN+rVV10": {"on_each_member's_sign": {"agree": 5, "disagree": 0}, "on_each_pair's_order": {"agree": 10, "disagree": 0}, "mean_difference": 0.92, "mean_absolute_difference_as_percent_of_the_mean_size": 4.5, "mean_absolute_difference_in_changes_between_members_as_percent_of_their_mean_size": 8.8}, "LDA against r²SCAN+rVV10": {"on_each_member's_sign": {"agree": 5, "disagree": 0}, "on_each_pair's_order": {"agree": 10, "disagree": 0}, "mean_difference": -0.46, "mean_absolute_difference_as_percent_of_the_mean_size": 2.3, "mean_absolute_difference_in_changes_between_members_as_percent_of_their_mean_size": 7.8}}}, {"quantity": "the gap, in eV", "methods_and_checks": ["DFT in VASP at 0 K, in small ordered cells, from structures that the learned potential PET-MAD proposed. Each functional has its own relaxations, but for the hybrids and any G₀W₀, which are on the r²SCAN+rVV10 structures. Of the checks against measurements that bear on such cells, HSE06 passed 1 and missed none, as the members' records say. None was of a superlattice."], "members": [{"member": "GeO₂", "r²SCAN+rVV10": 3.21, "PBEsol": 2.76, "LDA": 2.81, "HSE06": 4.39, "dielectric-dependent hybrid": 4.55}, {"member": "HfO₂", "note": "Its own record lists a doubt.", "r²SCAN+rVV10": 3.17, "PBEsol": 2.79, "LDA": 2.75, "HSE06": 4.36, "dielectric-dependent hybrid": 4.54}, {"member": "SiO₂", "r²SCAN+rVV10": 3.35, "PBEsol": 2.95, "LDA": 2.98, "HSE06": 4.6, "dielectric-dependent hybrid": 5.03}, {"member": "SnO₂", "r²SCAN+rVV10": 3.43, "PBEsol": 3.05, "LDA": 3.08, "HSE06": 4.67, "dielectric-dependent hybrid": 4.92}, {"member": "ZrO₂", "note": "Its own record lists a doubt.", "r²SCAN+rVV10": 3.18, "PBEsol": 2.8, "LDA": 2.77, "HSE06": 4.35, "dielectric-dependent hybrid": 4.49}], "agreement": {"margin": 0.02, "all methods": {"on_each_member's_sign": {"agree": 5, "disagree": 0}, "on_each_pair's_order": {"agree": 6, "disagree": 3, "too_close_to_tell": 1}}, "PBEsol against r²SCAN+rVV10": {"on_each_member's_sign": {"agree": 5, "disagree": 0}, "on_each_pair's_order": {"agree": 7, "disagree": 2, "too_close_to_tell": 1}, "mean_difference": -0.398, "mean_absolute_difference_as_percent_of_the_mean_size": 12.2, "mean_absolute_difference_in_changes_between_members_as_percent_of_their_mean_size": 23.2}, "LDA against r²SCAN+rVV10": {"on_each_member's_sign": {"agree": 5, "disagree": 0}, "on_each_pair's_order": {"agree": 9, "disagree": 0, "too_close_to_tell": 1}, "mean_difference": -0.39, "mean_absolute_difference_as_percent_of_the_mean_size": 11.9, "mean_absolute_difference_in_changes_between_members_as_percent_of_their_mean_size": 26.1}, "HSE06 against r²SCAN+rVV10": {"on_each_member's_sign": {"agree": 5, "disagree": 0}, "on_each_pair's_order": {"agree": 9, "disagree": 0, "too_close_to_tell": 1}, "mean_difference": 1.21, "mean_absolute_difference_as_percent_of_the_mean_size": 36.9, "mean_absolute_difference_in_changes_between_members_as_percent_of_their_mean_size": 31.9}, "dielectric-dependent hybrid against r²SCAN+rVV10": {"on_each_member's_sign": {"agree": 5, "disagree": 0}, "on_each_pair's_order": {"agree": 7, "disagree": 1, "too_close_to_tell": 2}, "mean_difference": 1.44, "mean_absolute_difference_as_percent_of_the_mean_size": 44.0, "mean_absolute_difference_in_changes_between_members_as_percent_of_their_mean_size": 129.0}}}]}